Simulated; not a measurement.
{"formula": "Sr2CaTi3O9", "space_group": "Pm", "property": "point defect", "of": {"defect": "O vacancy", "site": ["O", "1b", 0.5698, 0.5, 0.9794]}, "method": {"name": "DD-RSH-CAM supercell at one k-point, with the atoms held where r²SCAN left them after a search in PBEsol, and corrected for its size", "program": "VASP 6.6.1, with our DFT code for the band gap and the permittivities, and pydefect 0.10.1 for the correction", "known_error": "Seven anion vacancies' levels were 0.2 eV from measured ones on average."}, "notes": ["The remaining notes are on the crystal's structure and ground state.", "The gap in r²SCAN is typically 20 to 30% too narrow, by our tests."], "caution": "Some of these results are doubtful; see the notes after them.", "structure": {"cell": {"a": 5.505, "b": 23.207, "c": 5.51, "beta": 90.13}, "sites": [["Sr", "1a", 0, 0, 0], ["Sr", "1a", 0.5006, 0, 0.5041], ["Sr", "2c", 0.0015, 0.334, 1.0004], ["Sr", "2c", 0.0055, 0.1672, 0.0162], ["Sr", "2c", 0.5019, 0.3328, 0.5019], ["Ca", "1b", 0.0068, 0.5, 0.0478], ["Ca", "1b", 0.4974, 0.5, 0.5475], ["Ca", "2c", 0.4984, 0.1668, 0.5335], ["Ti", "2c", 0.5025, 0.0846, 0.0165], ["Ti", "2c", 0.5023, 0.2499, 0.0145], ["Ti", "2c", 0.5066, 0.419, 0.024], ["Ti", "2c", 0.9967, 0.4186, 0.5229], ["Ti", "2c", 0.9981, 0.0841, 0.5131], ["Ti", "2c", 0.9992, 0.2502, 0.513], ["O", "1a", 0.0429, 0, 0.4892], ["O", "1a", 0.4657, 0, 0.0147], ["O", "1b", 0.5698, 0.5, 0.9794], ["O", "1b", 0.9382, 0.5, 0.4888], ["O", "2c", 0.0464, 0.3345, 0.4963], ["O", "2c", 0.2239, 0.4282, 0.7799], ["O", "2c", 0.2438, 0.0896, 0.7629], ["O", "2c", 0.2492, 0.2438, 0.7582], ["O", "2c", 0.2752, 0.2397, 0.2669], ["O", "2c", 0.2796, 0.0949, 0.2713], ["O", "2c", 0.286, 0.4298, 0.2798], ["O", "2c", 0.4621, 0.3343, 0.0109], ["O", "2c", 0.547, 0.1671, 0.9762], ["O", "2c", 0.7279, 0.4092, 0.7234], ["O", "2c", 0.7436, 0.0755, 0.7356], ["O", "2c", 0.7487, 0.2586, 0.7407], ["O", "2c", 0.7706, 0.256, 0.2371], ["O", "2c", 0.7747, 0.0789, 0.2321], ["O", "2c", 0.7823, 0.4113, 0.2224], ["O", "2c", 0.95, 0.1671, 0.5083]], "relaxed_in": "r²SCAN", "starting_structure": "a calculated one from the Alexandria database"}, "values": {"host_band_gap_eV": 4.7, "stable_charges": null, "transition_levels": [{"charges": "+2/+1", "above_valence_band_eV": null, "below_conduction_band_eV": null}, {"charges": "+1/0", "above_valence_band_eV": null, "below_conduction_band_eV": null}]}, "ground_state": {"method": "r²SCAN", "program": "our DFT code", "energy_above_hull_meV_per_atom": 11, "magnetic_order": "none"}, "notes_on_the_results": {"notes": ["Charges from +2 to 0 were calculated, in a supercell of 240 atoms whose images lie 11.0 Å apart. There, at one mean-value k-point, away from Γ, VASP relaxed eight defect structures with PBEsol, and then, with r²SCAN, the best at each charge that the defect held. A relaxation stops, often at its first step in the second functional, once it is predicted to gain under 4 meV more in the first or 8 meV in the second, and that gain is counted. One that runs out of steps may have up to 50 meV left. The size correction (after Kumagai and Oba) uses a static permittivity of 73 to over 200 by axis. Of three sites it is on the one that is lowest at a charge of +2, by 0.21 and 0.34 eV in PBEsol. Its other charges were started only there, and on another site its levels may differ. Of the 20 sites that O has, only three were calculated.", "VASP then ran DD-RSH-CAM on two of the defect's structures and on the perfect cell, with the atoms held. Those are the states that were stable in r²SCAN or might become so, and the hybrid hasn't tested any other charge. The valence-band top is the perfect cell's highest level, moved by r²SCAN's step from its k-point to the true top, and the gap of 4.7 eV is DD-RSH-CAM's by our DFT code. DD-RSH-CAM's share of exact exchange falls from 100% at short range to 18% at long range, which is the inverse of the crystal's electronic permittivity, and is half way between at 0.3 Å. Where a band edge is made of d levels whose shell isn't full, DD-RSH-CAM's gap can be far too wide: by 1 to 3 eV in the monoxides from MnO to NiO (Liu et al., 2020, J. Phys.: Condens. Matter 32, 015502). In our tests it is 0.7 eV too wide in TiO₂, whose shell is empty, and in LiCoO₂, whose cobalt has no moment, it is 6.5 eV where HSE06 gives 4.2.", "As the Fermi level rises through the gap, the defect's charge seems to go from +2 to +1, then 0. (+2/+1) isn't settled: at a charge of +1, the search for a trapped electron found only one that has at most a quarter of its orbital on any one atom, and whose depth this method can't give. (+1/0) isn't settled: at a charge of +1, the search for a trapped electron found only one that has at most a quarter of its orbital on any one atom, and whose depth this method can't give. It isn't known whether the defect can turn negative.", "Counting from the valence-band top, the study from r²SCAN's energies, in HSE06's gap of 3.7 eV, has (+2/+1) not settled; (+1/0) not settled. Not all of that study's levels are settled.", "At a charge of +2, its 2 nearest Ti (at first 1.93 Å away) move about 0.15 Å outwards.", "In DD-RSH-CAM some of the charge is in a band at a charge of +1, so that state is left out.", "These further numbers aren't settled. A state at a charge of +1 isn't counted, since some of the charge is in a band. If it is counted, then by DD-RSH-CAM's own states, at +2 and +1, (+2/+1) lies 0.27 eV below the conduction-band bottom. The energy of an electron in a wide orbital depends on the cell. At its one k-point, the perfect crystal's lowest empty level lies 0.03 eV above the conduction-band bottom, and the electron gains up to 0.23 eV by exchange with itself."]}, "run_times": {"this_property": ["Our DFT code, r²SCAN DFPT permittivity and Born charges with their ground state (60 atoms, 24 k-points, further k-points of its own for the field's response): 3.1 min on 16 vCPUs (Intel Xeon).", "Our DFT code, RPA@r²SCAN dielectric matrix at one q-point with its ground state (60 atoms, 2 k-points, 2,936 empty bands, 100 eV screening cutoff): 9.0 min on 16 vCPUs (Intel Xeon).", "Our DFT code, DD-RSH-CAM single point (60 atoms, 15 k-points): 10 min on 32 vCPUs (Intel Xeon).", "Our DFT code, DD-RSH-CAM's screened stand-in single point with band energies (60 atoms, 15 k-points, bands at 2 k-points): 14 min on 32 vCPUs (Intel Xeon).", "Our DFT code, r²SCAN single point (60 atoms, 15 k-points): 19 s on 16 vCPUs (AMD EPYC).", "Our DFT code, HSE06 single point with band energies (60 atoms, 15 k-points, bands at 2 k-points): 8.2 min on 32 vCPUs (AMD EPYC).", "Our DFT code, r²SCAN single point with band energies (60 atoms, 30 k-points, bands at 4 k-points): 30 s on 16 vCPUs (AMD EPYC).", "Our DFT code, r²SCAN DFPT Γ-point phonons, permittivity and Born charges with their ground state (60 atoms, 24 k-points, further k-points of its own for the field's response): 20 min on 16 vCPUs (AMD EPYC).", "Our DFT code, r²SCAN DFPT Γ-point phonons with their ground state (60 atoms, 80 k-points): 53 min on 16 vCPUs (AMD EPYC).", "pydefect, finite-size charge corrections, 11 runs: 3 to 10 s each on 4 vCPUs, summing to 62 s.", "Its runs, timed or not, include those on the perfect crystal, and the semilocal search for the defect's structures."]}}